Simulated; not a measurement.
{"formula": "K2NaInF6", "space_group": "Fm-3m", "property": "orbital make-up of the electronic states", "method": {"name": "r²SCAN, with Löwdin's projections of the states", "program": "our DFT code", "known_error": "In our tests on 61 crystals, our DFT code and VASP agreed within 0.05 eV on a centre and 1 point on a share nine times in ten, but another choice of orbitals often changes a share by 10 to 60% of itself, and typically moves a centre by 0.1 eV, or by 0.3 for an early metal's d and 0.7 for a metal's p."}, "notes": ["Our DFT code projects the states on free atoms' orbitals, made orthogonal by Löwdin's method, and our own script averages over energy, so counts and shares are approximate.", "A shell's centre is the mean energy of the middle 80% of its filled states, over all its element's atoms, and its marks are the means around their 10% and 90% points. Its count includes its share of the bonds, so a formally empty shell has one too.", "What a shell has below the lowest energy that is counted, as in the 2s bands of N, O and F, is left out, so its count can be short.", "Energies are from the valence-band top, and states are counted down to −12 eV, or −17 for K 3p and In 5s. A shell may have gaps between its marks, so its centre is a mean and needn't be a level. Weight in a distant band can pull a mark far out, and the centre too.", "The shares of the highest filled and the lowest empty state are means over any states that are degenerate with them. Those within 0.3 eV can differ, since a flatter band nearby can outweigh that state.", "These states are calculated without spin–orbit coupling, which would split In 5p.", "The remaining notes are on the crystal's structure and ground state.", "A real form can lie above another if it is made at high pressure or temperature. DFT can also misrank two forms, as r²SCAN puts rutile above anatase, and hcp Co above bcc.", "The gap of a halide in r²SCAN is typically 25 to 35% too narrow, by our tests."], "caution": "Some of these results are doubtful; see the notes after them.", "structure": {"cell": {"a": 8.539}, "sites": [["K", "8c", 0.25, 0.25, 0.25], ["Na", "4a", 0, 0, 0], ["In", "4b", 0.5, 0.5, 0.5], ["F", "24e", 0.258, 0, 0]], "relaxed_in": "r²SCAN", "starting_structure": "a calculated one from the Materials Project"}, "values": {"filled_shells": {"K 3p": {"electrons_per_atom": 6.0, "centre_eV": -9.69, "lower_mark_eV": -9.7, "upper_mark_eV": -9.6}, "In 5s": {"electrons_per_atom": 0.4, "centre_eV": -3.52, "lower_mark_eV": -3.7, "upper_mark_eV": -3.4}, "In 5p": {"electrons_per_atom": 0.5, "centre_eV": -1.93, "lower_mark_eV": -4.0, "upper_mark_eV": -1.2}, "F 2p": {"electrons_per_atom": 5.7, "centre_eV": -0.82, "lower_mark_eV": -2.3, "upper_mark_eV": -0.1}}, "shares_within_0.3_eV_of_the_valence_band_top_percent": {"F 2p": 97, "the rest": 3}, "shares_within_0.3_eV_of_the_conduction_band_bottom_percent": {"In 5s": 22, "F 2p": 9, "the rest": 68}, "shares_of_the_highest_filled_state_percent": {"F 2p": 96, "the rest": 4}, "shares_of_the_lowest_empty_state_percent": {"In 5s": 21, "F 2p": 7, "the rest": 72}}, "ground_state": {"method": "r²SCAN", "program": "our DFT code", "energy_above_hull_meV_per_atom": 10, "magnetic_order": "none"}, "notes_on_the_results": {"notes": ["The highest energy at which K 3p holds most of the states is −9.62 eV, and the next band begins 5.75 eV above that.", "The rest of the states lies in shells that aren't named, such as most elements' outer s, or in no orbital, as between the atoms. At the conduction-band bottom it is so large that the named shells are a poor description. Most metals' empty p shells aren't projected on, so their neighbours' counts and shares take in part of that weight.", "The remaining notes are on the crystal's structure and ground state.", "The crystal lies 10 meV per atom above another structure of this formula, one from OQMD in space group P2_1/c."]}, "run_times": {"this_property": ["Our DFT code, r²SCAN single point with density of states (10 atoms, 5×5×5 k-mesh, 11×11×11 k-mesh for the density of states): 6 s on 16 vCPUs (AMD EPYC)."]}}